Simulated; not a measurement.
{"formula": "HgZnTe2", "space_group": "P-4m2", "property": "relaxed structure and formation energy", "method": {"name": "r²SCAN+rVV10", "program": "dft", "known_error": "On compounds with a large volume per atom in our tests, it missed measured formation enthalpies by 0.06 eV per atom and volumes by 1.7% on average. Its competing phases and elements may have used any of our builds. Put on one zero, their energies agreed within 0.13 meV per atom in nine of ten, but about one magnetic run in fifty ended in another state."}, "notes": ["A learned potential took the relaxation's first steps, and DFT finished it. No distortion of lower symmetry was looked for, except any that an order of spins or orbitals brings, so the crystal may be unstable against one.", "The values with spin–orbit coupling rest on a further run, with no atom moved. All the others leave it out.", "The hull is built from a list of measured and predicted phases of these elements, in the same method. Most of those were relaxed by a learned potential and then loosely by DFT, which in a few left the potential's cell as it was.", "The formation energy is relative to solid Hg, hcp Zn and trigonal Te.", "The relaxed crystal is itself among the listed phases, one from the Materials Project.", "Its two gaps alone don't show whether spin–orbit coupling has inverted the bands.", "Without spin–orbit coupling, a narrow gap in r²SCAN+rVV10 of a compound of Sb, Te, Hg or Tl can be too wide as well as too narrow.", "With spin–orbit coupling a gap in r²SCAN+rVV10 is usually too narrow, unless the bands are inverted, so it needn't be nearer the real one than the gap without."], "caution": "Some of these results are doubtful; see the notes after them.", "values": {"formation_energy_eV_per_atom": -0.336, "energy_above_hull_meV_per_atom": 11, "cohesive_energy_eV_per_atom": 2.19, "band_gap_eV": 0.51, "gap_is_direct": true, "least_direct_gap_eV": 0.51, "density_g_per_cm3": 6.93, "volume_Å3_per_atom": 31.24, "magnetic_order": "none", "formation_energy_with_spin_orbit_eV_per_atom": -0.342, "band_gap_with_spin_orbit_eV": 0.26, "least_direct_gap_with_spin_orbit_eV": 0.26, "dimensions_of_bonding": 3, "is_polar": false, "nearest_neighbours_Å": {"Zn–Te": 2.65, "Hg–Te": 2.81}, "neighbours": {"Hg": "4 Te at 2.81 Å [HgTe₄ tetrahedron, angles 104 to 112°]", "Zn": "4 Te at 2.65 Å [ZnTe₄ tetrahedron, angles 107 to 114°]", "Te": "2 Zn at 2.65 Å and 2 Hg at 2.81 Å"}, "lowest_mixture_of_other_formulas": [{"formula": "HgTe", "space_group": "F-43m", "share_of_atoms": 0.5, "formation_energy_eV_per_atom": -0.161, "structure_is_from": "the Materials Project"}, {"formula": "ZnTe", "space_group": "F-43m", "share_of_atoms": 0.5, "formation_energy_eV_per_atom": -0.534, "structure_is_from": "the Materials Project"}], "energy_above_that_mixture_meV_per_atom": 11}, "structure": {"cell": {"a": 4.439, "c": 6.341}, "sites": [["Hg", "1a", 0, 0, 0], ["Zn", "1c", 0.5, 0.5, 0.5], ["Te", "2g", 0, 0.5, 0.2717]], "relaxed_in": "r²SCAN+rVV10", "before_relaxation": {"source": "a calculated one from the Materials Project", "space_group": "P-4m2", "cell": {"a": 4.473, "c": 6.38}, "sites": [["Hg", "1a", 0, 0, 0], ["Zn", "1c", 0.5, 0.5, 0.5], ["Te", "2g", 0, 0.5, 0.2723]]}}, "notes_on_the_results": {"notes": ["With a gap as narrow as this crystal's, r²SCAN+rVV10 can put the wrong valley lowest, as it does in Ge.", "Through its 4 Te, Hg shares corners with 4 Hg (Hg–Te–Hg 104°) and 8 Zn. Through its 4 Te, Zn shares corners with 8 Hg and 4 Zn (Zn–Te–Zn 114°).", "Another structure of this formula, one built by analogy in space group I-42d, lies 8 meV per atom below the crystal. That structure has a formation energy of −0.345 eV per atom and 31.2 Å³ per atom, and is listed with 8 atoms in its primitive cell. On its own mesh of k-points, that structure's gap is 0.6 eV in r²SCAN+rVV10 (a full calculation, which looks between those k-points, may find it up to 1 eV narrower, or closed).", "No moments survive from a start with parallel spins.", "The band gap is direct, at Γ."]}, "run_times": {"relaxation_and_ground_state": ["r²SCAN+rVV10 single point, 4 runs (4 atoms): from 6 s (96 k-points) to 10 s (288 k-points) on 4 vCPUs (AMD EPYC), summing to 34 s.", "r²SCAN+rVV10 relaxation (4 atoms, 150 k-points, 5 steps): 8 s on 4 vCPUs (AMD EPYC).", "r²SCAN+rVV10 single point with band energies, 2 runs (4 atoms, 245 k-points): 8 s (bands at 3 k-points) and 13 s (bands at 100 k-points) on 4 vCPUs (AMD EPYC).", "r²SCAN+rVV10+SOC single point with band energies (4 atoms, 96 k-points, bands at 9 k-points): 15 s on 4 vCPUs (AMD EPYC).", "r²SCAN+rVV10+SOC single point with band energies (4 atoms, 96 k-points, with a search for the band edges over many further k-points): 5 s on 16 vCPUs (AMD EPYC).", "Together these used 6.5 vCPU-minutes."]}}